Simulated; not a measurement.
{"material": "monolayer MoTe₂ on VN(100)", "family": "contacts to monolayer semiconductors", "design": {"channel": "MoTe2", "contact": "VN", "face": null}, "system": "monolayer MoTe₂ on VN(100)", "channel": "MoTe₂", "contact": "VN", "contact_structure": "rock salt", "contact_face": "(100)", "method": "One unstrained sheet on a slab of the contact, relaxed in r²SCAN+rVV10 by our DFT code, with 0.1 eV of Gaussian smearing, from a structure that the learned potential PET-MAD had chosen and relaxed. The free sheet's HSE06 band edges, with spin–orbit shifts from r²SCAN in VASP, are placed by the electrostatic potential at the sheet's innermost atoms. The values are the cells' weighted mean.", "check_against_measurements": {"summary": "Against published spectra of 18 monolayers on clean conductors (such as those of Bruix et al.), hole barriers were 0.20 eV off (root mean square, and 0.64 at worst), and the change from one channel to another 0.13 eV off, while three monolayer transistors' electron barriers (Xing et al. and Liu et al.) were 0.16 to 0.63 eV under the calculated ones. The change from one contact to another is much less sure: in those spectra it was 0.23 eV off, no better than predicting no change (0.20), and in devices, mostly of thicker flakes that were calculated as one sheet, it was 0.34 eV off against 0.42, a gain that rests on one laboratory's series, with only 5 of 14 large calculated changes measured at half their size or more. One more measured contact gave no result, as its relaxation didn't settle. A later comparison, with one spectrum each of MoSSe, WSSe, PtTe₂, phosphorene, arsenene and PbI₂ (such as that of Sakano et al.), was worse: their hole barriers were 0.38 eV off (0.73 for phosphorene), and a change of channel 0.41 eV, against 0.73 for predicting none. Beyond those, only the dichalcogenides of Mo and W, PtSe₂, InSe and GaSe were compared. The other properties, the metallic compounds and most of the other contacts weren't.", "properties": {"electron barrier": {"bar": "missed, with an error of 0.23 eV in a change of contact in spectra, against 0.20 for predicting no change, though it met the bar in devices and, over all the spectra, for a change of channel", "least_change_taken_as_resolved": "0.45 eV"}, "hole barrier": {"bar": "missed, with an error of 0.23 eV in a change of contact in spectra, against 0.20 for predicting no change, though it met the bar in devices and, over all the spectra, for a change of channel", "least_change_taken_as_resolved": "0.45 eV"}}, "failed": {"a barrier's change between two contacts, against spectra": "an error in a change of 0.23 eV, against a bar of 0.40 and 0.20 for predicting no change, though it beat that against devices"}}, "limits": "This is an ideal, clean and static contact to an undoped sheet, unlike a metal that is evaporated straight onto one. The free sheet's edges are moved rigidly, which leaves out the contact's screening of the gap and the mixing of their states. Barriers read from transistors can be far lower. Only pure Fe, Co and Ni have spin, and no charge density wave is looked for, though a contact's free top layer can relax into one. The sheet can shift one thin slab's work function by up to about 0.3 eV.", "definitions": "The electron barrier is the sheet's conduction edge less the Fermi level, and the hole barrier the Fermi level less its valence edge. The spacing is between the two facing planes of atoms. The work of separation parts the two without letting either relax.", "free_sheet": {"structure": "2H", "lattice_A": [3.539, 3.539], "ionisation_energy_eV": 5.079, "electron_affinity_eV": 3.703}, "values": {"electron_barrier_eV": 0.339, "hole_barrier_eV": 1.036, "work_function_of_slab_underside_eV": 3.786, "vacuum_level_change_on_adding_sheet_eV": 0.259, "rigid_work_of_separation_J_per_m2": 0.528, "spacing_between_outer_planes_A": 3.225}, "cells": [{"contact_thickness": "5 planes", "contact_strains": [0.0377, -0.0014], "area_A2": 130.14, "weight": 0.5, "values": {"electron_barrier_eV": 0.376, "hole_barrier_eV": 1.0, "work_function_of_slab_underside_eV": 3.789, "vacuum_level_change_on_adding_sheet_eV": 0.295, "rigid_work_of_separation_J_per_m2": 0.504, "spacing_between_outer_planes_A": 3.277}, "largest_force_eV_per_A": 0.04, "structure_from_learned_potential": {"cell_A": [[-0.0, 12.259, 0.0], [-10.616, -6.129, 0.0], [0.0, 0.0, 29.05]], "symbols": ["Mo", "Te", "Te", "Mo", "Te", "Te", "Mo", "Te", "Te", "Mo", "Te", "Te", "Mo", "Te", "Te", "Mo", "Te", "Te", "Mo", "Te", "Te", "Mo", "Te", "Te", "Mo", "Te", "Te", "Mo", "Te", "Te", "Mo", "Te", "Te", "Mo", "Te", "Te", "V", "V", "V", "V", "V", "V", "V", "V", "V", "V", "V", "V", "V", "V", "V", "N", "N", "N", "N", "N", "N", "N", "N", "N", "N", "N", "N", "N", "N", "N", "V", "V", "V", "V", "V", "V", "V", "V", "V", "V", "V", "V", "V", "V", "V", "N", "N", "N", "N", "N", "N", "N", "N", "N", "N", "N", "N", "N", "N", "N", "V", "V", "V", "V", "V", "V", "V", "V", "V", "V", "V", "V", "V", "V", "V", "N", "N", "N", "N", "N", "N", "N", "N", "N", "N", "N", "N", "N", "N", "N", "V", "V", "V", "V", "V", "V", "V", "V", "V", "V", "V", "V", "V", "V", "V", "N", "N", "N", "N", "N", "N", "N", "N", "N", "N", "N", "N", "N", "N", "N", "V", "V", "V", "V", "V", "V", "V", "V", "V", "V", "V", "V", "V", "V", "V", "N", "N", "N", "N", "N", "N", "N", "N", "N", "N", "N", "N", "N", "N", "N"], "positions_A": [[-13.048, -1.752, 20.223], [-13.051, 0.276, 22.02], [-13.032, 0.266, 18.393], [-9.5, -1.762, 20.246], [-9.512, 0.279, 22.038], [-9.468, 0.269, 18.433], [-11.279, 1.286, 20.222], [-11.285, 3.323, 22.034], [-11.295, 3.338, 18.441], [-13.056, 4.362, 20.259], [-13.057, 6.411, 22.05], [-13.072, 6.42, 18.47], [-7.74, 1.303, 20.251], [-7.744, 3.354, 22.032], [-7.76, 3.346, 18.446], [-9.533, 4.367, 20.245], [-9.516, 6.408, 22.039], [-9.565, 6.402, 18.437], [-11.29, 7.439, 20.256], [-11.283, 9.486, 22.036], [-11.266, 9.478, 18.441], [-4.21, 1.323, 20.26], [-4.206, 3.372, 22.031], [-4.207, 3.364, 18.424], [-5.982, 4.38, 20.222], [-5.979, 6.406, 22.02], [-6.003, 6.397, 18.392], [-7.754, 7.417, 20.223], [-7.741, 9.454, 22.033], [-7.734, 9.471, 18.442], [-4.209, 7.398, 20.212], [-4.207, 9.442, 22.029], [-4.205, 9.463, 18.464], [-5.974, 10.495, 20.256], [-5.973, 12.539, 22.048], [-5.953, 12.548, 18.453], [0.256, -0.071, 15.101], [-0.027, 4.052, 15.091], [-2.16, 1.949, 15.08], [-4.13, 0.067, 15.08], [-6.143, -2.022, 15.088], [-8.702, -4.01, 15.087], [0.221, 8.277, 15.094], [-2.286, 6.293, 15.126], [-4.019, 3.906, 15.118], [-6.568, 2.069, 15.086], [-8.743, -0.129, 15.101], [-2.326, 10.245, 15.091], [-4.247, 8.154, 15.075], [-6.16, 6.283, 15.122], [-8.426, 4.052, 15.083], [-6.352, 4.057, 15.254], [-6.317, 8.225, 15.292], [-8.415, 6.161, 15.251], [-10.512, 4.105, 15.28], [-2.163, 8.231, 15.286], [-4.228, 6.12, 15.309], [-6.355, -0.024, 15.231], [-8.586, -2.048, 15.289], [-10.654, -4.145, 15.278], [-2.096, -0.051, 15.264], [-4.239, -2.014, 15.293], [-8.482, 1.992, 15.306], [-10.687, 0.042, 15.256], [-2.106, 4.066, 15.281], [-4.217, 2.006, 15.294], [-8.493, 6.129, 13.212], [-8.493, -2.043, 13.212], [0.0, 2.043, 13.212], [-2.123, 0.0, 13.212], [-4.246, -2.043, 13.212], [-6.37, 8.172, 13.212], [-8.493, 2.043, 13.212], [0.0, 6.129, 13.212], [-2.123, 4.086, 13.212], [-4.246, 2.043, 13.212], [-6.37, 0.0, 13.212], [-10.616, 4.086, 13.212], [-2.123, 8.172, 13.212], [-4.246, 6.129, 13.212], [-6.37, 4.086, 13.212], [-4.246, 4.086, 13.218], [-4.246, 8.172, 13.218], [-6.37, 6.129, 13.218], [-8.493, 4.086, 13.218], [-10.616, 2.043, 13.218], [-2.123, 6.129, 13.218], [-4.246, 0.0, 13.218], [-6.37, -2.043, 13.218], [-8.493, -4.086, 13.218], [-10.616, 6.129, 13.218], [-2.123, 10.216, 13.218], [-6.37, 2.043, 13.218], [-8.493, 0.0, 13.218], [-10.616, -2.043, 13.218], [-2.123, 2.043, 13.218], [-6.37, 6.129, 11.253], [-6.37, -2.043, 11.253], [-8.493, -4.086, 11.253], [-10.616, 6.129, 11.253], [-2.123, 10.216, 11.253], [-4.246, 8.172, 11.253], [-6.37, 2.043, 11.253], [-8.493, 0.0, 11.253], [-10.616, -2.043, 11.253], [-2.123, 2.043, 11.253], [-4.246, 0.0, 11.253], [-8.493, 4.086, 11.253], [-10.616, 2.043, 11.253], [-2.123, 6.129, 11.253], [-4.246, 4.086, 11.253], [-2.123, 4.086, 11.134], [-2.123, 8.172, 11.134], [-4.246, 6.129, 11.134], [-6.37, 4.086, 11.134], [-8.493, 2.043, 11.134], [-10.616, 0.0, 11.134], [-2.123, 0.0, 11.134], [-4.246, -2.043, 11.134], [-6.37, 8.172, 11.134], [-8.493, 6.129, 11.134], [-10.616, 4.086, 11.134], [-4.246, 2.043, 11.134], [-6.37, 0.0, 11.134], [-8.493, -2.043, 11.134], [-10.616, -4.086, 11.134], [-4.246, 6.129, 9.02], [-4.246, -2.043, 9.02], [-6.37, 8.172, 9.02], [-8.493, 6.129, 9.02], [-10.616, 4.086, 9.02], [-2.123, 8.172, 9.02], [-4.246, 2.043, 9.02], [-6.37, 0.0, 9.02], [-8.493, -2.043, 9.02], [-10.616, -4.086, 9.02], [-2.123, 0.0, 9.02], [-6.37, 4.086, 9.02], [-8.493, 2.043, 9.02], [-10.616, 0.0, 9.02], [-2.123, 4.086, 9.02], [0.0, 4.086, 9.147], [-10.616, 2.043, 9.147], [-2.123, 6.129, 9.147], [-4.246, 4.086, 9.147], [-6.37, 2.043, 9.147], [-8.493, 0.0, 9.147], [-10.616, 6.129, 9.147], [-2.123, 10.216, 9.147], [-4.246, 8.172, 9.147], [-6.37, 6.129, 9.147], [-8.493, 4.086, 9.147], [-2.123, 2.043, 9.147], [-4.246, 0.0, 9.147], [-6.37, -2.043, 9.147], [-8.493, -4.086, 9.147], [-2.123, 6.129, 7.236], [-2.123, 10.216, 7.236], [-4.246, 8.172, 7.236], [-6.37, 6.129, 7.236], [-8.493, 4.086, 7.236], [0.0, 8.172, 7.236], [-2.123, 2.043, 7.236], [-4.246, 0.0, 7.236], [-6.37, -2.043, 7.236], [-8.493, -4.086, 7.236], [0.0, 0.0, 7.236], [-4.246, 4.086, 7.236], [-6.37, 2.043, 7.236], [-8.493, 0.0, 7.236], [0.0, 4.086, 7.236], [-8.493, -2.043, 7.0], [-8.493, 2.043, 7.0], [-10.616, 0.0, 7.0], [-2.123, 4.086, 7.0], [-4.246, 2.043, 7.0], [-6.37, 0.0, 7.0], [-8.493, 6.129, 7.0], [-10.616, 4.086, 7.0], [-2.123, 8.172, 7.0], [-4.246, 6.129, 7.0], [-6.37, 4.086, 7.0], [-10.616, -4.086, 7.0], [-2.123, 0.0, 7.0], [-4.246, -2.043, 7.0], [-6.37, 8.172, 7.0]]}, "structure_after_dft": {"cell_A": [[-0.0, 12.259, 0.0], [-10.616, -6.129, 0.0], [0.0, 0.0, 29.05]], "symbols": ["Mo", "Te", "Te", "Mo", "Te", "Te", "Mo", "Te", "Te", "Mo", "Te", "Te", "Mo", "Te", "Te", "Mo", "Te", "Te", "Mo", "Te", "Te", "Mo", "Te", "Te", "Mo", "Te", "Te", "Mo", "Te", "Te", "Mo", "Te", "Te", "Mo", "Te", "Te", "V", "V", "V", "V", "V", "V", "V", "V", "V", "V", "V", "V", "V", "V", "V", "N", "N", "N", "N", "N", "N", "N", "N", "N", "N", "N", "N", "N", "N", "N", "V", "V", "V", "V", "V", "V", "V", "V", "V", "V", "V", "V", "V", "V", "V", "N", "N", "N", "N", "N", "N", "N", "N", "N", "N", "N", "N", "N", "N", "N", "V", "V", "V", "V", "V", "V", "V", "V", "V", "V", "V", "V", "V", "V", "V", "N", "N", "N", "N", "N", "N", "N", "N", "N", "N", "N", "N", "N", "N", "N", "V", "V", "V", "V", "V", "V", "V", "V", "V", "V", "V", "V", "V", "V", "V", "N", "N", "N", "N", "N", "N", "N", "N", "N", "N", "N", "N", "N", "N", "N", "V", "V", "V", "V", "V", "V", "V", "V", "V", "V", "V", "V", "V", "V", "V", "N", "N", "N", "N", "N", "N", "N", "N", "N", "N", "N", "N", "N", "N", "N"], "positions_A": [[-13.023, -1.757, 20.232], [-13.029, 0.277, 22.023], [-13.015, 0.267, 18.42], [-9.478, -1.77, 20.249], [-9.487, 0.277, 22.037], [-9.449, 0.264, 18.443], [-11.254, 1.287, 20.229], [-11.27, 3.323, 22.042], [-11.272, 3.331, 18.445], [-13.036, 4.353, 20.257], [-13.038, 6.406, 22.053], [-13.051, 6.422, 18.476], [-7.716, 1.304, 20.251], [-7.729, 3.35, 22.039], [-7.745, 3.351, 18.447], [-9.515, 4.358, 20.251], [-9.504, 6.406, 22.04], [-9.542, 6.399, 18.452], [-11.274, 7.441, 20.257], [-11.262, 9.485, 22.042], [-11.244, 9.483, 18.445], [-4.189, 1.317, 20.265], [-4.187, 3.369, 22.036], [-4.188, 3.362, 18.445], [-5.967, 4.373, 20.233], [-5.964, 6.405, 22.027], [-5.982, 6.394, 18.419], [-7.735, 7.417, 20.233], [-7.721, 9.456, 22.042], [-7.714, 9.462, 18.448], [-4.19, 7.404, 20.225], [-4.186, 9.446, 22.038], [-4.187, 9.454, 18.462], [-5.952, 10.486, 20.258], [-5.954, 12.536, 22.054], [-5.934, 12.545, 18.467], [0.283, -0.039, 15.072], [-0.076, 3.971, 15.066], [-2.168, 1.897, 15.054], [-4.186, 0.085, 15.043], [-6.15, -2.009, 15.062], [-8.642, -3.979, 15.056], [0.151, 8.317, 15.067], [-2.226, 6.286, 15.097], [-4.084, 3.901, 15.086], [-6.61, 2.0, 15.064], [-8.787, -0.137, 15.076], [-2.348, 10.256, 15.062], [-4.231, 8.149, 15.043], [-6.194, 6.221, 15.095], [-8.431, 4.054, 15.051], [-6.348, 4.044, 15.235], [-6.328, 8.221, 15.268], [-8.382, 6.155, 15.259], [-10.52, 4.142, 15.272], [-2.123, 8.254, 15.289], [-4.214, 6.12, 15.29], [-6.37, -0.024, 15.232], [-8.603, -2.037, 15.283], [-10.654, -4.178, 15.301], [-2.129, -0.067, 15.267], [-4.256, -2.01, 15.312], [-8.524, 1.986, 15.314], [-10.728, 0.027, 15.254], [-2.135, 4.047, 15.264], [-4.237, 2.008, 15.292], [-8.493, 6.129, 13.198], [-8.493, -2.043, 13.198], [0.0, 2.043, 13.198], [-2.123, 0.0, 13.198], [-4.246, -2.043, 13.198], [-6.37, 8.172, 13.198], [-8.493, 2.043, 13.198], [0.0, 6.129, 13.198], [-2.123, 4.086, 13.198], [-4.246, 2.043, 13.198], [-6.37, 0.0, 13.198], [-10.616, 4.086, 13.198], [-2.123, 8.172, 13.198], [-4.246, 6.129, 13.198], [-6.37, 4.086, 13.198], [-4.246, 4.086, 13.18], [-4.246, 8.172, 13.18], [-6.37, 6.129, 13.18], [-8.493, 4.086, 13.18], [-10.616, 2.043, 13.18], [-2.123, 6.129, 13.18], [-4.246, 0.0, 13.18], [-6.37, -2.043, 13.18], [-8.493, -4.086, 13.18], [-10.616, 6.129, 13.18], [-2.123, 10.216, 13.18], [-6.37, 2.043, 13.18], [-8.493, 0.0, 13.18], [-10.616, -2.043, 13.18], [-2.123, 2.043, 13.18], [-6.37, 6.129, 11.16], [-6.37, -2.043, 11.16], [-8.493, -4.086, 11.16], [-10.616, 6.129, 11.16], [-2.123, 10.216, 11.16], [-4.246, 8.172, 11.16], [-6.37, 2.043, 11.16], [-8.493, 0.0, 11.16], [-10.616, -2.043, 11.16], [-2.123, 2.043, 11.16], [-4.246, 0.0, 11.16], [-8.493, 4.086, 11.16], [-10.616, 2.043, 11.16], [-2.123, 6.129, 11.16], [-4.246, 4.086, 11.16], [-2.123, 4.086, 11.161], [-2.123, 8.172, 11.161], [-4.246, 6.129, 11.161], [-6.37, 4.086, 11.161], [-8.493, 2.043, 11.161], [-10.616, 0.0, 11.161], [-2.123, 0.0, 11.161], [-4.246, -2.043, 11.161], [-6.37, 8.172, 11.161], [-8.493, 6.129, 11.161], [-10.616, 4.086, 11.161], [-4.246, 2.043, 11.161], [-6.37, 0.0, 11.161], [-8.493, -2.043, 11.161], [-10.616, -4.086, 11.161], [-4.246, 6.129, 9.121], [-4.246, -2.043, 9.121], [-6.37, 8.172, 9.121], [-8.493, 6.129, 9.121], [-10.616, 4.086, 9.121], [-2.123, 8.172, 9.121], [-4.246, 2.043, 9.121], [-6.37, 0.0, 9.121], [-8.493, -2.043, 9.121], [-10.616, -4.086, 9.121], [-2.123, 0.0, 9.121], [-6.37, 4.086, 9.121], [-8.493, 2.043, 9.121], [-10.616, 0.0, 9.121], [-2.123, 4.086, 9.121], [0.0, 4.086, 9.145], [-10.616, 2.043, 9.145], [-2.123, 6.129, 9.145], [-4.246, 4.086, 9.145], [-6.37, 2.043, 9.145], [-8.493, 0.0, 9.145], [-10.616, 6.129, 9.145], [-2.123, 10.216, 9.145], [-4.246, 8.172, 9.145], [-6.37, 6.129, 9.145], [-8.493, 4.086, 9.145], [-2.123, 2.043, 9.145], [-4.246, 0.0, 9.145], [-6.37, -2.043, 9.145], [-8.493, -4.086, 9.145], [-2.123, 6.129, 7.265], [-2.123, 10.216, 7.265], [-4.246, 8.172, 7.265], [-6.37, 6.129, 7.265], [-8.493, 4.086, 7.265], [0.0, 8.172, 7.265], [-2.123, 2.043, 7.265], [-4.246, 0.0, 7.265], [-6.37, -2.043, 7.265], [-8.493, -4.086, 7.265], [0.0, 0.0, 7.265], [-4.246, 4.086, 7.265], [-6.37, 2.043, 7.265], [-8.493, 0.0, 7.265], [0.0, 4.086, 7.265], [-8.493, -2.043, 7.022], [-8.493, 2.043, 7.022], [-10.616, 0.0, 7.022], [-2.123, 4.086, 7.022], [-4.246, 2.043, 7.022], [-6.37, 0.0, 7.022], [-8.493, 6.129, 7.022], [-10.616, 4.086, 7.022], [-2.123, 8.172, 7.022], [-4.246, 6.129, 7.022], [-6.37, 4.086, 7.022], [-10.616, -4.086, 7.022], [-2.123, 0.0, 7.022], [-4.246, -2.043, 7.022], [-6.37, 8.172, 7.022]]}}, {"contact_thickness": "6 planes", "contact_strains": [0.0377, -0.0014], "area_A2": 130.14, "weight": 0.5, "values": {"electron_barrier_eV": 0.303, "hole_barrier_eV": 1.073, "work_function_of_slab_underside_eV": 3.784, "vacuum_level_change_on_adding_sheet_eV": 0.224, "rigid_work_of_separation_J_per_m2": 0.553, "spacing_between_outer_planes_A": 3.173}, "largest_force_eV_per_A": 0.081, "structure_from_learned_potential": {"cell_A": [[-0.0, 12.259, 0.0], [-10.616, -6.129, 0.0], [0.0, 0.0, 31.185]], "symbols": ["Mo", "Te", "Te", "Mo", "Te", "Te", "Mo", "Te", "Te", "Mo", "Te", "Te", "Mo", "Te", "Te", "Mo", "Te", "Te", "Mo", "Te", "Te", "Mo", "Te", "Te", "Mo", "Te", "Te", "Mo", "Te", "Te", "Mo", "Te", "Te", "Mo", "Te", "Te", "V", "V", "V", "V", "V", "V", "V", "V", "V", "V", "V", "V", "V", "V", "V", "N", "N", "N", "N", "N", "N", "N", "N", "N", "N", "N", "N", "N", "N", "N", "V", "V", "V", "V", "V", "V", "V", "V", "V", "V", "V", "V", "V", "V", "V", "N", "N", "N", "N", "N", "N", "N", "N", "N", "N", "N", "N", "N", "N", "N", "V", "V", "V", "V", "V", "V", "V", "V", "V", "V", "V", "V", "V", "V", "V", "N", "N", "N", "N", "N", "N", "N", "N", "N", "N", "N", "N", "N", "N", "N", "V", "V", "V", "V", "V", "V", "V", "V", "V", "V", "V", "V", "V", "V", "V", "N", "N", "N", "N", "N", "N", "N", "N", "N", "N", "N", "N", "N", "N", "N", "V", "V", "V", "V", "V", "V", "V", "V", "V", "V", "V", "V", "V", "V", "V", "N", "N", "N", "N", "N", "N", "N", "N", "N", "N", "N", "N", "N", "N", "N", "V", "V", "V", "V", "V", "V", "V", "V", "V", "V", "V", "V", "V", "V", "V", "N", "N", "N", "N", "N", "N", "N", "N", "N", "N", "N", "N", "N", "N", "N"], "positions_A": [[-9.798, -3.55, 22.375], [-9.784, -1.508, 24.168], [-9.823, -1.515, 20.572], [-6.255, -3.551, 22.356], [-6.248, -1.517, 24.153], [-6.252, -1.526, 20.546], [-8.018, -0.496, 22.359], [-8.009, 1.538, 24.176], [-8.001, 1.561, 20.575], [-9.767, 2.58, 22.394], [-9.78, 4.628, 24.181], [-9.747, 4.626, 20.6], [-4.474, -0.51, 22.359], [-4.481, 1.533, 24.172], [-4.488, 1.552, 20.597], [-6.249, 2.581, 22.397], [-6.242, 4.632, 24.183], [-6.238, 4.646, 20.606], [-8.013, 5.671, 22.394], [-8.017, 7.707, 24.177], [-8.038, 7.697, 20.551], [-0.941, -0.492, 22.379], [-0.943, 1.553, 24.176], [-0.97, 1.555, 20.593], [-2.722, 2.584, 22.397], [-2.708, 4.628, 24.185], [-2.728, 4.628, 20.583], [-4.471, 5.666, 22.392], [-4.476, 7.709, 24.17], [-4.464, 7.699, 20.563], [-0.943, 5.648, 22.386], [-0.933, 7.691, 24.178], [-0.906, 7.692, 20.586], [-2.695, 8.716, 22.369], [-2.708, 10.746, 24.169], [-2.679, 10.736, 20.546], [-0.005, 0.002, 17.186], [0.214, 4.172, 17.218], [-1.912, 1.97, 17.206], [-4.436, 0.072, 17.191], [-6.461, -1.93, 17.22], [-8.634, -4.172, 17.226], [-0.21, 8.1, 17.213], [-2.193, 6.178, 17.193], [-4.34, 4.048, 17.189], [-6.238, 2.084, 17.191], [-8.427, -0.037, 17.191], [-1.985, 10.29, 17.223], [-4.165, 8.068, 17.219], [-6.154, 6.056, 17.195], [-8.708, 4.157, 17.202], [-6.393, 4.071, 17.389], [-6.328, 8.143, 17.308], [-8.523, 6.112, 17.407], [-10.653, 4.068, 17.443], [-2.174, 8.213, 17.455], [-4.199, 6.063, 17.463], [-6.408, 0.07, 17.458], [-8.446, -2.077, 17.456], [-10.581, -4.067, 17.444], [-2.098, 0.011, 17.406], [-4.287, -2.016, 17.307], [-8.534, 2.065, 17.29], [-10.618, 0.006, 17.397], [-2.081, 4.074, 17.293], [-4.193, 2.056, 17.392], [-8.493, 6.129, 15.409], [-8.493, -2.043, 15.409], [0.0, 2.043, 15.409], [-2.123, 0.0, 15.409], [-4.246, -2.043, 15.409], [-6.37, 8.172, 15.409], [-8.493, 2.043, 15.409], [0.0, 6.129, 15.409], [-2.123, 4.086, 15.409], [-4.246, 2.043, 15.409], [-6.37, 0.0, 15.409], [-10.616, 4.086, 15.409], [-2.123, 8.172, 15.409], [-4.246, 6.129, 15.409], [-6.37, 4.086, 15.409], [-4.246, 4.086, 15.276], [-4.246, 8.172, 15.276], [-6.37, 6.129, 15.276], [-8.493, 4.086, 15.276], [-10.616, 2.043, 15.276], [-2.123, 6.129, 15.276], [-4.246, 0.0, 15.276], [-6.37, -2.043, 15.276], [-8.493, -4.086, 15.276], [-10.616, 6.129, 15.276], [-2.123, 10.216, 15.276], [-6.37, 2.043, 15.276], [-8.493, 0.0, 15.276], [-10.616, -2.043, 15.276], [-2.123, 2.043, 15.276], [-6.37, 6.129, 13.124], [-6.37, -2.043, 13.124], [-8.493, -4.086, 13.124], [-10.616, 6.129, 13.124], [-2.123, 10.216, 13.124], [-4.246, 8.172, 13.124], [-6.37, 2.043, 13.124], [-8.493, 0.0, 13.124], [-10.616, -2.043, 13.124], [-2.123, 2.043, 13.124], [-4.246, 0.0, 13.124], [-8.493, 4.086, 13.124], [-10.616, 2.043, 13.124], [-2.123, 6.129, 13.124], [-4.246, 4.086, 13.124], [-2.123, 4.086, 13.283], [-2.123, 8.172, 13.283], [-4.246, 6.129, 13.283], [-6.37, 4.086, 13.283], [-8.493, 2.043, 13.283], [-10.616, 0.0, 13.283], [-2.123, 0.0, 13.283], [-4.246, -2.043, 13.283], [-6.37, 8.172, 13.283], [-8.493, 6.129, 13.283], [-10.616, 4.086, 13.283], [-4.246, 2.043, 13.283], [-6.37, 0.0, 13.283], [-8.493, -2.043, 13.283], [-10.616, -4.086, 13.283], [-4.246, 6.129, 11.304], [-4.246, -2.043, 11.304], [-6.37, 8.172, 11.304], [-8.493, 6.129, 11.304], [-10.616, 4.086, 11.304], [-2.123, 8.172, 11.304], [-4.246, 2.043, 11.304], [-6.37, 0.0, 11.304], [-8.493, -2.043, 11.304], [-10.616, -4.086, 11.304], [-2.123, 0.0, 11.304], [-6.37, 4.086, 11.304], [-8.493, 2.043, 11.304], [-10.616, 0.0, 11.304], [-2.123, 4.086, 11.304], [0.0, 4.086, 11.131], [-10.616, 2.043, 11.131], [-2.123, 6.129, 11.131], [-4.246, 4.086, 11.131], [-6.37, 2.043, 11.131], [-8.493, 0.0, 11.131], [-10.616, 6.129, 11.131], [-2.123, 10.216, 11.131], [-4.246, 8.172, 11.131], [-6.37, 6.129, 11.131], [-8.493, 4.086, 11.131], [-2.123, 2.043, 11.131], [-4.246, 0.0, 11.131], [-6.37, -2.043, 11.131], [-8.493, -4.086, 11.131], [-2.123, 6.129, 9.014], [-2.123, 10.216, 9.014], [-4.246, 8.172, 9.014], [-6.37, 6.129, 9.014], [-8.493, 4.086, 9.014], [0.0, 8.172, 9.014], [-2.123, 2.043, 9.014], [-4.246, 0.0, 9.014], [-6.37, -2.043, 9.014], [-8.493, -4.086, 9.014], [0.0, 0.0, 9.014], [-4.246, 4.086, 9.014], [-6.37, 2.043, 9.014], [-8.493, 0.0, 9.014], [0.0, 4.086, 9.014], [-8.493, -2.043, 9.14], [-8.493, 2.043, 9.14], [-10.616, 0.0, 9.14], [-2.123, 4.086, 9.14], [-4.246, 2.043, 9.14], [-6.37, 0.0, 9.14], [-8.493, 6.129, 9.14], [-10.616, 4.086, 9.14], [-2.123, 8.172, 9.14], [-4.246, 6.129, 9.14], [-6.37, 4.086, 9.14], [-10.616, -4.086, 9.14], [-2.123, 0.0, 9.14], [-4.246, -2.043, 9.14], [-6.37, 8.172, 9.14], [-10.616, 0.0, 7.233], [-10.616, 4.086, 7.233], [-2.123, 8.172, 7.233], [-4.246, 6.129, 7.233], [-6.37, 4.086, 7.233], [-8.493, 2.043, 7.233], [-10.616, -4.086, 7.233], [-2.123, 0.0, 7.233], [-4.246, -2.043, 7.233], [-6.37, 8.172, 7.233], [-8.493, 6.129, 7.233], [-2.123, 4.086, 7.233], [-4.246, 2.043, 7.233], [-6.37, 0.0, 7.233], [-8.493, -2.043, 7.233], [-6.37, -2.043, 7.0], [-6.37, 2.043, 7.0], [-8.493, 0.0, 7.0], [-10.616, -2.043, 7.0], [-2.123, 2.043, 7.0], [-4.246, 0.0, 7.0], [-6.37, 6.129, 7.0], [-8.493, 4.086, 7.0], [-10.616, 2.043, 7.0], [-2.123, 6.129, 7.0], [-4.246, 4.086, 7.0], [-8.493, -4.086, 7.0], [-10.616, 6.129, 7.0], [-2.123, 10.216, 7.0], [-4.246, 8.172, 7.0]]}, "structure_after_dft": {"cell_A": [[-0.0, 12.259, 0.0], [-10.616, -6.129, 0.0], [0.0, 0.0, 31.185]], "symbols": ["Mo", "Te", "Te", "Mo", "Te", "Te", "Mo", "Te", "Te", "Mo", "Te", "Te", "Mo", "Te", "Te", "Mo", "Te", "Te", "Mo", "Te", "Te", "Mo", "Te", "Te", "Mo", "Te", "Te", "Mo", "Te", "Te", "Mo", "Te", "Te", "Mo", "Te", "Te", "V", "V", "V", "V", "V", "V", "V", "V", "V", "V", "V", "V", "V", "V", "V", "N", "N", "N", "N", "N", "N", "N", "N", "N", "N", "N", "N", "N", "N", "N", "V", "V", "V", "V", "V", "V", "V", "V", "V", "V", "V", "V", "V", "V", "V", "N", "N", "N", "N", "N", "N", "N", "N", "N", "N", "N", "N", "N", "N", "N", "V", "V", "V", "V", "V", "V", "V", "V", "V", "V", "V", "V", "V", "V", "V", "N", "N", "N", "N", "N", "N", "N", "N", "N", "N", "N", "N", "N", "N", "N", "V", "V", "V", "V", "V", "V", "V", "V", "V", "V", "V", "V", "V", "V", "V", "N", "N", "N", "N", "N", "N", "N", "N", "N", "N", "N", "N", "N", "N", "N", "V", "V", "V", "V", "V", "V", "V", "V", "V", "V", "V", "V", "V", "V", "V", "N", "N", "N", "N", "N", "N", "N", "N", "N", "N", "N", "N", "N", "N", "N", "V", "V", "V", "V", "V", "V", "V", "V", "V", "V", "V", "V", "V", "V", "V", "N", "N", "N", "N", "N", "N", "N", "N", "N", "N", "N", "N", "N", "N", "N"], "positions_A": [[-9.851, -3.548, 22.252], [-9.832, -1.507, 24.047], [-9.865, -1.519, 20.456], [-6.296, -3.543, 22.23], [-6.288, -1.513, 24.031], [-6.298, -1.523, 20.427], [-8.061, -0.501, 22.242], [-8.05, 1.539, 24.061], [-8.045, 1.552, 20.47], [-9.804, 2.581, 22.274], [-9.823, 4.636, 24.057], [-9.788, 4.623, 20.473], [-4.519, -0.507, 22.235], [-4.531, 1.536, 24.055], [-4.538, 1.559, 20.484], [-6.294, 2.587, 22.277], [-6.291, 4.641, 24.067], [-6.286, 4.662, 20.486], [-8.057, 5.672, 22.268], [-8.064, 7.714, 24.046], [-8.09, 7.704, 20.443], [-0.977, -0.486, 22.248], [-0.992, 1.555, 24.054], [-1.026, 1.571, 20.468], [-2.771, 2.587, 22.279], [-2.756, 4.637, 24.069], [-2.779, 4.638, 20.486], [-4.521, 5.673, 22.275], [-4.52, 7.721, 24.045], [-4.502, 7.706, 20.452], [-0.984, 5.652, 22.264], [-0.971, 7.695, 24.058], [-0.939, 7.7, 20.468], [-2.731, 8.714, 22.249], [-2.744, 10.754, 24.038], [-2.718, 10.732, 20.441], [-0.026, 0.023, 17.165], [0.234, 4.121, 17.195], [-1.783, 2.028, 17.19], [-4.224, 0.077, 17.164], [-6.318, -1.768, 17.23], [-8.361, -4.337, 17.221], [-0.219, 8.118, 17.181], [-2.006, 6.031, 17.182], [-4.087, 4.092, 17.168], [-6.016, 2.077, 17.167], [-8.686, 0.171, 17.175], [-2.395, 10.308, 17.212], [-4.349, 7.963, 17.216], [-6.15, 5.946, 17.172], [-8.893, 4.06, 17.182], [-6.205, 3.992, 17.354], [-6.366, 8.062, 17.368], [-8.477, 5.973, 17.392], [-10.826, 4.071, 17.376], [-2.252, 8.189, 17.368], [-4.126, 6.041, 17.447], [-6.356, 0.169, 17.409], [-8.379, -1.953, 17.358], [-10.407, -4.073, 17.414], [-2.117, 0.047, 17.398], [-4.351, -2.011, 17.398], [-8.684, 2.131, 17.355], [-10.648, -0.006, 17.457], [-1.978, 4.019, 17.387], [-4.065, 2.085, 17.381], [-8.493, 6.129, 15.356], [-8.493, -2.043, 15.356], [0.0, 2.043, 15.356], [-2.123, 0.0, 15.356], [-4.246, -2.043, 15.356], [-6.37, 8.172, 15.356], [-8.493, 2.043, 15.356], [0.0, 6.129, 15.356], [-2.123, 4.086, 15.356], [-4.246, 2.043, 15.356], [-6.37, 0.0, 15.356], [-10.616, 4.086, 15.356], [-2.123, 8.172, 15.356], [-4.246, 6.129, 15.356], [-6.37, 4.086, 15.356], [-4.246, 4.086, 15.27], [-4.246, 8.172, 15.27], [-6.37, 6.129, 15.27], [-8.493, 4.086, 15.27], [-10.616, 2.043, 15.27], [-2.123, 6.129, 15.27], [-4.246, 0.0, 15.27], [-6.37, -2.043, 15.27], [-8.493, -4.086, 15.27], [-10.616, 6.129, 15.27], [-2.123, 10.216, 15.27], [-6.37, 2.043, 15.27], [-8.493, 0.0, 15.27], [-10.616, -2.043, 15.27], [-2.123, 2.043, 15.27], [-6.37, 6.129, 13.161], [-6.37, -2.043, 13.161], [-8.493, -4.086, 13.161], [-10.616, 6.129, 13.161], [-2.123, 10.216, 13.161], [-4.246, 8.172, 13.161], [-6.37, 2.043, 13.161], [-8.493, 0.0, 13.161], [-10.616, -2.043, 13.161], [-2.123, 2.043, 13.161], [-4.246, 0.0, 13.161], [-8.493, 4.086, 13.161], [-10.616, 2.043, 13.161], [-2.123, 6.129, 13.161], [-4.246, 4.086, 13.161], [-2.123, 4.086, 13.265], [-2.123, 8.172, 13.265], [-4.246, 6.129, 13.265], [-6.37, 4.086, 13.265], [-8.493, 2.043, 13.265], [-10.616, 0.0, 13.265], [-2.123, 0.0, 13.265], [-4.246, -2.043, 13.265], [-6.37, 8.172, 13.265], [-8.493, 6.129, 13.265], [-10.616, 4.086, 13.265], [-4.246, 2.043, 13.265], [-6.37, 0.0, 13.265], [-8.493, -2.043, 13.265], [-10.616, -4.086, 13.265], [-4.246, 6.129, 11.274], [-4.246, -2.043, 11.274], [-6.37, 8.172, 11.274], [-8.493, 6.129, 11.274], [-10.616, 4.086, 11.274], [-2.123, 8.172, 11.274], [-4.246, 2.043, 11.274], [-6.37, 0.0, 11.274], [-8.493, -2.043, 11.274], [-10.616, -4.086, 11.274], [-2.123, 0.0, 11.274], [-6.37, 4.086, 11.274], [-8.493, 2.043, 11.274], [-10.616, 0.0, 11.274], [-2.123, 4.086, 11.274], [0.0, 4.086, 11.162], [-10.616, 2.043, 11.162], [-2.123, 6.129, 11.162], [-4.246, 4.086, 11.162], [-6.37, 2.043, 11.162], [-8.493, 0.0, 11.162], [-10.616, 6.129, 11.162], [-2.123, 10.216, 11.162], [-4.246, 8.172, 11.162], [-6.37, 6.129, 11.162], [-8.493, 4.086, 11.162], [-2.123, 2.043, 11.162], [-4.246, 0.0, 11.162], [-6.37, -2.043, 11.162], [-8.493, -4.086, 11.162], [-2.123, 6.129, 9.081], [-2.123, 10.216, 9.081], [-4.246, 8.172, 9.081], [-6.37, 6.129, 9.081], [-8.493, 4.086, 9.081], [0.0, 8.172, 9.081], [-2.123, 2.043, 9.081], [-4.246, 0.0, 9.081], [-6.37, -2.043, 9.081], [-8.493, -4.086, 9.081], [0.0, 0.0, 9.081], [-4.246, 4.086, 9.081], [-6.37, 2.043, 9.081], [-8.493, 0.0, 9.081], [0.0, 4.086, 9.081], [-8.493, -2.043, 9.159], [-8.493, 2.043, 9.159], [-10.616, 0.0, 9.159], [-2.123, 4.086, 9.159], [-4.246, 2.043, 9.159], [-6.37, 0.0, 9.159], [-8.493, 6.129, 9.159], [-10.616, 4.086, 9.159], [-2.123, 8.172, 9.159], [-4.246, 6.129, 9.159], [-6.37, 4.086, 9.159], [-10.616, -4.086, 9.159], [-2.123, 0.0, 9.159], [-4.246, -2.043, 9.159], [-6.37, 8.172, 9.159], [-10.616, 0.0, 7.252], [-10.616, 4.086, 7.252], [-2.123, 8.172, 7.252], [-4.246, 6.129, 7.252], [-6.37, 4.086, 7.252], [-8.493, 2.043, 7.252], [-10.616, -4.086, 7.252], [-2.123, 0.0, 7.252], [-4.246, -2.043, 7.252], [-6.37, 8.172, 7.252], [-8.493, 6.129, 7.252], [-2.123, 4.086, 7.252], [-4.246, 2.043, 7.252], [-6.37, 0.0, 7.252], [-8.493, -2.043, 7.252], [-6.37, -2.043, 7.006], [-6.37, 2.043, 7.006], [-8.493, 0.0, 7.006], [-10.616, -2.043, 7.006], [-2.123, 2.043, 7.006], [-4.246, 0.0, 7.006], [-6.37, 6.129, 7.006], [-8.493, 4.086, 7.006], [-10.616, 2.043, 7.006], [-2.123, 6.129, 7.006], [-4.246, 4.086, 7.006], [-8.493, -4.086, 7.006], [-10.616, 6.129, 7.006], [-2.123, 10.216, 7.006], [-4.246, 8.172, 7.006]]}}], "notes_on_the_results": {"notes": ["in the second cell, the contact's top atoms have rearranged, by up to 0.43 Å over the learned potential's relaxation and DFT's, while the slab's underside was held flat, so the barriers and the step in the vacuum level include any change that this makes in the contact"]}, "run_times": ["starting structure from the learned potential PET-MAD, 2 runs (186 to 216 atoms): 138 to 163 s each on 16 vCPUs (AMD EPYC, Intel Xeon).", "r²SCAN+rVV10 relaxation in our DFT code, 2 runs (186 to 216 atoms): 756 to 5,394 s each on 60 vCPUs (AMD EPYC).", "r²SCAN+rVV10 single point in our DFT code, 2 runs (186 to 216 atoms): 244 to 474 s each on 60 vCPUs (AMD EPYC).", "r²SCAN+rVV10 single points on the whole and its two parts in our DFT code, 2 runs (186 to 216 atoms): 468 to 607 s each on 60 vCPUs (AMD EPYC)."]}